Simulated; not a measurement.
{"formula": "Y2HfRh2", "space_group": "P4/mbm", "property": "orbital make-up of the electronic states", "method": {"name": "r²SCAN, with Löwdin's projections of the states", "program": "our DFT code", "known_error": "In our tests on 61 crystals, our DFT code and VASP agreed within 0.05 eV on a centre and 1 point on a share nine times in ten, but another choice of orbitals often changes a share by 10 to 60% of itself, and typically moves a centre by 0.1 eV, or by 0.3 for an early metal's d and 0.7 for a metal's p."}, "notes": ["Our DFT code projects the states on free atoms' orbitals, made orthogonal by Löwdin's method, and our own script averages over energy, so counts and shares are approximate.", "A shell's centre is the mean energy of the middle 80% of its filled states, over all its element's atoms, and its marks are the means around their 10% and 90% points. Its count includes its share of the bonds, so a formally empty shell has one too.", "Energies are from the Fermi level, and states are counted down to −12 eV, or −17 for Y 4d and Hf 5d. A shell may have gaps between its marks, so its centre is a mean and needn't be a level. Weight in a distant band can pull a mark far out, and the centre too.", "Densities of states are of both spins, and are converged to about 5%, except beside narrow peaks and in dips. Those at the Fermi level are averaged over about 0.1 eV, so beside a steep edge they take in its tail.", "The rest of the states lies in shells that aren't named, such as most elements' outer s, or in no orbital, as between the atoms. Most metals' empty p shells aren't projected on, so their neighbours' counts and shares take in part of that weight.", "The d shell of Y is wide enough to take in part of the neighbours' states, so its weight in the filled states and at the Fermi level can be too high.", "These states are calculated without spin–orbit coupling, which would split Hf 5d."], "values": {"filled_shells": {"Y 4d": {"electrons_per_atom": 2.0, "centre_eV": -2.32, "lower_mark_eV": -3.9, "upper_mark_eV": -0.4}, "Hf 5d": {"electrons_per_atom": 2.8, "centre_eV": -2.16, "lower_mark_eV": -3.8, "upper_mark_eV": -0.4}, "Rh 4d": {"electrons_per_atom": 8.4, "centre_eV": -2.75, "lower_mark_eV": -3.7, "upper_mark_eV": -1.5}}, "states_at_the_fermi_level_per_eV_per_atom": 0.74, "mean_states_per_eV_per_atom_in_ranges_from_the_fermi_level": {"−1.5 to 0 eV": 0.61, "−0.3 to 0 eV": 0.49, "0 to 0.3 eV": 0.88, "0 to 1.5 eV": 0.98}, "shares_at_the_fermi_level_percent": {"Y 4d": 40, "Hf 5d": 29, "Rh 4d": 15, "the rest": 16}, "states_at_the_fermi_level_per_eV_per_atom_of_its_element": {"Y 4d": 0.74, "Hf 5d": 1.08, "Rh 4d": 0.28}}, "structure": {"cell": {"a": 7.049, "c": 4.346}, "sites": [["Y", "4g", 0.171, 0.671, 0], ["Hf", "2b", 0, 0, 0.5], ["Rh", "4h", 0.3599, 0.8599, 0.5]], "relaxed_in": "r²SCAN", "starting_structure": "a calculated one from the Alexandria database"}, "ground_state": {"method": "r²SCAN", "program": "our DFT code", "energy_above_hull_meV_per_atom": 91, "magnetic_order": "none"}, "notes_on_the_results": {"notes": ["Within 1.5 eV of the Fermi level the density of states, per eV and atom and averaged over about 0.1 eV, is highest (1.44) at +1.10 eV. It stays above half of that from −0.03 to +1.38 eV. Within 1.5 eV of the Fermi level it is lowest (0.41) at −0.25 eV."]}, "run_times": {"this_property": ["Our DFT code, r²SCAN single point with density of states (10 atoms, 200 k-points, 1,500-point k-mesh for the density of states): 22 s on 16 vCPUs (AMD EPYC)."]}}